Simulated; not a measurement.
{"formula": "TiNbWIr", "space_group": "F-43m", "property": "Bader charges", "method": {"name": "r²SCAN, with Bader's analysis of the density", "program": "our DFT code", "known_error": "In our tests on over 100 crystals, our DFT code's and VASP's mean charges of an element differed by 0.01 e in the median, and by about 0.3 e at most, in perchlorates, where our DFT code's match a calculation with all the electrons."}, "notes": ["A Bader charge is not an oxidation state: in a salt it's usually smaller, and in an alloy it also counts how the atoms share the space.", "Our own script averages the atoms' charges, and gives any maximum of the density on a bond between two like atoms of a non-metal or metalloid to those atoms.", "Electrons between the atoms, as in an electride, count as an atom's unless the density has a maximum there.", "The values leave out spin–orbit coupling."], "values": {"mean_charges_e": {"Ti": 1.42, "Nb": 1.11, "W": -0.63, "Ir": -1.9}, "mean_basin_volumes_Å3": {"Ti": 9.2, "Nb": 13.0, "W": 19.0, "Ir": 21.9}}, "structure": {"cell": {"a": 6.324}, "sites": [["Ti", "4a", 0, 0, 0], ["Nb", "4b", 0.5, 0.5, 0.5], ["W", "4c", 0.25, 0.25, 0.25], ["Ir", "4d", 0.75, 0.75, 0.75]], "relaxed_in": "r²SCAN", "starting_structure": "a calculated one from the Alexandria database"}, "ground_state": {"method": "r²SCAN", "program": "our DFT code", "energy_above_hull_meV_per_atom": 81, "magnetic_order": "none"}, "notes_on_the_results": {"notes": ["The remaining notes are on the crystal's structure and ground state.", "Spin–orbit coupling takes the ground state's density of states at the Fermi level from 0.30 to 0.18 per eV per atom."]}, "run_times": {"this_property": ["Our DFT code, r²SCAN single point with Bader charges (4 atoms, 15×15×15 k-mesh): 26 s on 4 vCPUs (Intel Xeon)."]}}